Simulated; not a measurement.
{"formula": "BaSr11Al4O16F4", "space_group": "P422", "property": "lattice thermal conductivity", "of": {"temperature_K": 600}, "method": {"name": "the phonons' Boltzmann equation with three-phonon, four-phonon and isotope scattering, and wave-like tunnelling between branches, on forces from r²SCAN", "program": "The DFT code, phono3py 4.13 and FourPhonon 1.3, with our own scripts for the force constants", "known_error": "In our tests near 300 K, some in PBEsol, crystals that were too anharmonic for this method or had imaginary modes came out at 0.3 to 4 times the measured value."}, "notes": ["Ba and Sr are ordered here on sites with like surroundings, over which a real sample may mix them at random. The conductivity is the ordered model's. Scattering by disorder is left out, so the disordered alloy's may be several times lower, above all where it mixes unlike masses.", "But for a few atoms, the crystal's cell is nearly 2 copies of a smaller one. The smaller cell's bands and phonon branches are folded into this one's zone, so a gap may be direct, or a state or mode lie at Γ, only by that folding.", "An element's sites are numbered in the order in which the structure lists them.", "Wavevectors q are in the reciprocal axes of the conventional cell.", "The remaining notes are on the crystal's structure and ground state.", "The gap in r²SCAN is typically 20 to 30% too narrow, by our tests."], "caution": "Some of these results are doubtful; see the notes after them.", "structure": {"cell": {"a": 6.794, "c": 11.163}, "sites": [["Ba", "1a", 0, 0, 0], ["Sr", "1b", 0, 0, 0.5], ["Sr", "1c", 0.5, 0.5, 0], ["Sr", "1d", 0.5, 0.5, 0.5], ["Sr", "8p", 0.1689, 0.3327, 0.2513], ["Al", "2e", 0.5, 0, 0], ["Al", "2f", 0.5, 0, 0.5], ["O", "8p", 0.1423, 0.3586, 0.6015], ["O", "8p", 0.1447, 0.3625, 0.8972], ["F", "2g", 0, 0, 0.2566], ["F", "2h", 0.5, 0.5, 0.2535]], "relaxed_in": "r²SCAN", "starting_structure": "a calculated one from the Materials Project"}, "values": {"conductivity_W_per_m_K": null}, "ground_state": {"method": "r²SCAN", "program": "dft", "energy_above_hull_meV_per_atom": 1, "magnetic_order": "none"}, "notes_on_the_results": {"notes": ["The conductivity isn't settled, since at 600 K the calculated widths of its phonons are on average 11.5% of their frequencies, and we trust this perturbation theory only up to 8%. Without four-phonon scattering, whose calculated rates are unsure once they are so high, the mean width would be 5.9%. The fitted force constants give no imaginary phonon.", "The solution itself came to 1.09 W/(m K), as a mean over directions. That and the figures below may be far off, and count as no values. In our tests, crystals that were too anharmonic mostly came out at 0.4 to 0.9 times their measured conductivities, but CuI at 4 times. The force constants were fitted to the forces in 40 randomly displaced supercells, with Born charges found by perturbation theory with r²SCAN.", "By direction, the solution came to 1.14 W/(m K) in the plane of a and b, and 1.01 along c.", "The heat capacity is 2.73 MJ/(m³ K). In displacements as large as classical thermal motion's, the cubic forces are 21% of the harmonic ones. The strongest bonds set that figure, which says little of a loosely held atom. Over all the modes, most of which carry little heat, the phonons' widths are on average 11.5% of their frequencies, and would be 5.9% without four-phonon scattering. Four-phonon collisions make 30% of the scattering of those that carry the heat.", "Half of the heat is carried by phonons below 95 cm⁻¹, and nine tenths below 449, in a spectrum that reaches 822 and whose widest gap runs from 494 to 677. Half is carried by free paths of over 0.89 nm, in modes that hold 2.0% of the heat capacity. Half is carried by phonons that are faster than 2.5 km/s, and half by those that live longer than 0.51 ps. These medians follow whichever modes still carry the heat, so more scattering can raise them.", "By frequency, in steps of 50 cm⁻¹ from zero, the shares of the heat are 39, 11, 6, 5, 6, 6, 5, 6, 5 and 5%, with 5% above 500. By branch, counted from the lowest at each wavevector, the first 6 carry 22, 18, 6, 1, 0 and 1%, and the other 102 together 52%.", "These are the 8 modes with the largest shares of the heat on this mesh of 147 wavevectors, each with its number of equivalent wavevectors, its frequency, speed and lifetime, and their joint share: branch 1 at q = (1/7, 0, 0), ×4, 24 cm⁻¹, 3.4 km/s, 9.6 ps, 7.8%; branch 2 at q = (1/7, 0, 0), ×4, 26 cm⁻¹, 3.5 km/s, 6.0 ps, 5.5%; branch 3 at q = (1/7, 0, 0), ×4, 39 cm⁻¹, 5.4 km/s, 2.3 ps, 4.7%; branch 1 at q = (1/7, 0, 1/3), ×8, 40 cm⁻¹, 3.0 km/s, 2.7 ps, 4.2%; branch 2 at q = (1/7, 0, 1/3), ×8, 43 cm⁻¹, 3.2 km/s, 2.1 ps, 3.7%; branch 1 at q = (0, 0, 1/3), ×2, 36 cm⁻¹, 3.4 km/s, 3.0 ps, 2.1%; branch 2 at q = (1/7, 1/7, 1/3), ×8, 46 cm⁻¹, 2.8 km/s, 1.8 ps, 2.1%; branch 2 at q = (1/7, 1/7, 0), ×4, 36 cm⁻¹, 3.5 km/s, 2.4 ps, 1.9%. The modes nearest Γ also stand for the longer waves that the mesh misses, so their shares, and those of the lowest frequencies, depend on the mesh. The four-phonon rates are sampled at random, so the lifetime and share of a mode that is scattered mostly that way can be far off.", "It would be 25% higher without four-phonon scattering, the same with one isotope of each element, and the same by relaxation times. Tunnelling between modes gives 58% of it, or 0.63 W/(m K), which is left out of the shares of the heat above. Our own correction for the longest sound waves, which phono3py's mesh samples poorly, gives 5% of the conductivity. In grains of 100 nm, whose walls scatter every phonon, it is 1.07 W/(m K), or 98% as much. That includes 0.63 W/(m K) of tunnelling, which was calculated again with the walls' scattering added to the modes' widths. Of the heat in those grains, tunnelling aside, half is carried below 126 cm⁻¹ and nine tenths below 456, and the lowest three branches carry 43%. With tunnelling, the conductivity within such a grain is 1.10 W/(m K) along a, 1.10 along b and 0.99 along c. Tunnelling isn't calculated again for the mean values without four-phonon scattering and with one isotope of each element, but is held at 0.63 W/(m K).", "By the fitted force constants, the lowest optical mode at Γ is 48 cm⁻¹, with 41% of its kinetic energy on O (35% on O1), 31% on Sr (17% on Sr1 and 14% on Sr3) and 28% on F (19% on F2); and the lowest mode of the waves that double the cell, at Z, is 52 cm⁻¹, moving the atoms mostly perpendicular to c, with 60% of its kinetic energy on Sr (36% on Sr4 and 18% on Sr2), 20% on Ba and 11% on O. A mode can be low because its atoms are heavy, so these shares needn't show which atom is held most loosely.", "At 600 K its phonons are strongly damped. Heat then also shifts their frequencies, which is left out, and can change the value by a third or more.", "A separate calculation of its harmonic spectrum, by frozen waves, found no imaginary mode at its own wavevectors."]}, "run_times": {"this_property": ["Drawing of randomly displaced supercells: 2 s on 4 vCPUs (AMD EPYC).", "r²SCAN single point, 44 runs: from 8 s (108 atoms, 2 k-points) to 92 s (180 atoms, 6 k-points) on 16 vCPUs, summing to 18 min.", "r²SCAN DFPT permittivity and Born charges with their ground state (36 atoms, 16 k-points, further k-points of its own for the field's response): 21 s on 16 vCPUs (AMD EPYC).", "phono3py and FourPhonon, phonon Boltzmann transport with three-phonon scattering and randomly sampled four-phonon processes, after a fit of force constants to given forces (36 atoms, 147 three-phonon q-points): 5.3 min on 16 vCPUs (AMD EPYC).", "Together these used 6.3 vCPU-hours."]}}